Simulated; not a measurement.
{"formula": "Ca3Tl", "space_group": "Fm-3m", "property": "Bader charges", "method": {"name": "r²SCAN, with Bader's analysis of the density", "program": "our DFT code", "known_error": "In our tests on over 100 crystals, our DFT code's and VASP's mean charges of an element differed by 0.01 e in the median, and by about 0.3 e at most, in perchlorates, where our DFT code's match a calculation with all the electrons."}, "notes": ["Sites are numbered by element in the order of the structure's list, and are given only where an element's atoms differ by 0.05 e or more.", "A Bader charge is not an oxidation state: in a salt it's usually smaller, and in an alloy it also counts how the atoms share the space.", "Our own script averages the atoms' charges, and gives any maximum of the density on a bond between two like atoms of a non-metal or metalloid to those atoms.", "Electrons between the atoms, as in an electride, count as an atom's unless the density has a maximum there.", "The values leave out spin–orbit coupling.", "The remaining notes are on the crystal's structure and ground state.", "A real form can lie above another if it is made at high pressure or temperature. DFT can also misrank two forms, as r²SCAN puts rutile above anatase, and hcp Co above bcc."], "values": {"mean_charges_e": {"Ca": 1.05, "Tl": -3.15}, "charges_of_unlike_sites_e": {"Ca1": 0.79, "Ca2": 1.18}, "mean_basin_volumes_Å3": {"Ca": 20.4, "Tl": 69.3}}, "structure": {"cell": {"a": 8.05}, "sites": [["Ca", "4a", 0, 0, 0], ["Ca", "8c", 0.25, 0.25, 0.25], ["Tl", "4b", 0.5, 0.5, 0.5]], "relaxed_in": "r²SCAN", "starting_structure": "a calculated one from the Materials Project"}, "ground_state": {"method": "r²SCAN", "program": "our DFT code", "energy_above_hull_meV_per_atom": 150, "magnetic_order": "none"}, "notes_on_the_results": {"notes": ["The remaining notes are on the crystal's structure and ground state.", "Another structure of this formula, one from OQMD in space group P6_3cm, lies 136 meV per atom below the crystal."]}, "run_times": {"this_property": ["Our DFT code, r²SCAN single point with Bader charges (4 atoms, 12×12×12 k-mesh): 8 s on 4 vCPUs (AMD EPYC)."]}}